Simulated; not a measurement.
{"formula": "Fe2TiO4", "space_group": "C2/c", "property": "band gap and magnetic moments under pressure", "method": {"name": "r²SCAN+U (U = 2.5 eV on Fe and 1.4 eV on Ti), from cells of slightly less and more volume with the shape and atoms relaxed, at 0 K", "program": "dft", "known_error": "In our tests of r²SCAN on nine mostly stiff crystals without moments, the gap's dE/d ln V was on average 1.0 eV from the measured one and its dE/dP 7 meV per GPa, though a soft crystal's error per GPa can be many times that, and those tests say nothing of a magnet's slopes."}, "notes": ["The remaining notes are on the crystal's structure and ground state.", "In our tests on oxides, the gap in r²SCAN with a U missed measured ones by 0.5 eV on average, and was about as often too wide as too narrow.", "r²SCAN+U can choose the wrong magnetic order, or give one to a crystal that really has none."], "caution": "The crystal's structure or ground state is in some doubt; see the notes after the results.", "values": {"gap_slope_with_pressure_meV_per_GPa": -13.4, "gap_slope_with_log_volume_eV": 2.18, "least_direct_gap_slope_with_log_volume_eV": 2.53, "log_moment_slope_with_log_volume": 0.1, "hydrostatic_bulk_modulus_GPa": 162}, "measured": ["Measured on Fe2TiO4 (spinel, Fd-3m): bulk modulus 121 GPa.", "Measured on Fe2TiO4 (spinel, Fd-3m): bulk modulus 147 GPa."], "structure": {"cell": {"a": 8.281, "b": 8.905, "c": 5.901, "beta": 133.9}, "sites": [["Fe", "4a", 0, 0, 0], ["Fe", "4e", 0, 0.3873, 0.25], ["Ti", "4c", 0.25, 0.25, 0], ["O", "8f", 0.0048, 0.2482, 0.53], ["O", "8f", 0.2435, 0.0313, 1.0011]], "relaxed_in": "r²SCAN+U (U = 2.5 eV on Fe and 1.4 eV on Ti)", "starting_structure": "a calculated one from the Materials Project"}, "ground_state": {"method": "r²SCAN+U", "program": "dft", "energy_above_hull_meV_per_atom": 20, "band_gap_eV": 0.77, "magnetic_order": "ferrimagnetic"}, "notes_on_the_results": {"notes": ["With 2% less and more volume (steps of 0.02 in ln V), and the shape and atoms relaxed, in the same magnetic order, the pressure changes by +3.39 and −3.11 GPa, which is a bulk modulus of 162 GPa. Each 1% of volume changes a by 0.36%, b by 0.26% and c by 0.46%, and the angles too.", "The r²SCAN+U gap changes by −44 meV when squeezed and by +44 meV when stretched, so dE/d ln V is 2.18 eV and dE/dP is −13.4 meV per GPa.", "The least direct gap changes by −50 meV when squeezed and by +51 meV when stretched, so its dE/d ln V is 2.53 eV and its dE/dP is −15.5 meV per GPa.", "The integral of the spin density's size, which is 1.10 μB per atom, changes by −0.20% when squeezed and by +0.19% when stretched, so d ln m/d ln V is 0.10.", "The remaining notes are on the crystal's structure and ground state.", "Another structure of this formula, one built by analogy with a form of Mn₂TiO₄, in space group P4_3, lies 15 meV per atom below the crystal.", "Another structure of this formula, in space group C2/m, lies 9 meV per atom below the crystal.", "The lowest calculated mixture of competing phases rests on the fitted energy of Fe, with which that metal's compounds are usually off by 0.1 eV for each of its atoms, and seldom by over 0.3. Alloys and other metal-rich compounds of Fe are left out in r²SCAN+U, and one of them might lower the mixture."]}, "run_times": {"this_property": ["r²SCAN+U relaxation in a fixed cell, 7 runs (14 atoms, 252 k-points, spin-polarised): from 19 s (1 step) to 59 s (6 steps) on 16 vCPUs (AMD EPYC), summing to 5.0 min.", "r²SCAN+U single point with band energies, 3 runs (14 atoms, 252 k-points, bands at 73 k-points, spin-polarised): 17 to 20 s each on 16 vCPUs (AMD EPYC), summing to 56 s.", "Together these used 94 vCPU-minutes."]}}